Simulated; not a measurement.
{"stack_from_the_bottom_up": "Mo(110) | about 15 O atoms per nm² | W(110)", "subject": "The electrical resistance and the adhesion of a join that holds foreign atoms, such as an etch, a precursor or the air leaves, as at the floor of a via in a chip's wiring.", "series": ["Mo(110) | about 15 O atoms per nm² | another conductor (what changes is that conductor, and with it the match of the lattices)", "W(110) | about 15 O atoms per nm² | another conductor (what changes is that conductor, and with it the match of the lattices)", "O between Mo(110) and W(110) (what changes is its amount)"], "method": {"structure": "Plane-wave PAW r²SCAN in our DFT code, at 0 K, with a smooth cutoff centred on 540 eV and no spin–orbit coupling. The slab has 88 atoms and 56 Å², with vacuum beyond it and a dipole correction. Its crystals share one plane lattice, at which each bulk was relaxed along the normal. Each lead's outer planes keep that bulk's spacing, and the upper ones move as one block. The rest was relaxed with 14 k-points in the plane and 0.2 eV of Gaussian smearing, without spin.", "search": "The learned potentials PET-MAD-XS and PET-MAD proposed forms, in 900 relaxations and short anneals. Those varied each crystal's translation and twin, the foreign atoms' places, and the number of each lead's atoms at its face (by whole formula units), which come from or go to its bulk. 4 of 4 independent searches ended within 0.01 J/m² of PET-MAD's lowest. r²SCAN relaxed 11 forms, and the lowest that kept both leads' crystals whole is given. The faces, their orientation and the repeat were chosen, and the foreign atoms were kept at the join and from forming a gas's molecules, so their loss wasn't tried.", "resistance": "Landauer transmission at zero bias between two semi-infinite perfect crystals, from plane-wave PAW DFT in our DFT code, in r²SCAN, PBEsol, LAK (the meta-GGA of Lebeda, Aschebrock and Kümmel) and PBEsol+SOC (with spin–orbit coupling), all on one structure. The junction's potential comes from a slab of 168 atoms, with about 15 Å or more of each crystal, k-points that span 38 Å or more, a Gaussian smearing of 0.1 eV and no search for lower electronic states. Each crystal's potential comes from a bulk run of its own. The plane waves fade out smoothly around 540 eV in r²SCAN, 510 eV in PBEsol, 570 eV in LAK and 510 eV in PBEsol+SOC. The conductance per area, G, is averaged over the electrons' energies at 300 K, with the atoms at rest, and is summed over 100 inequivalent k-points in r²SCAN, on a fixed mesh of 14×14. With G₁ and G₂ the perfect crystals' ballistic conductances, the specific resistance is 1/G − (1/G₁ + 1/G₂)/2, a formula that takes the arriving electrons' directions to be randomised. 1 fΩ m² is 10⁻¹⁵ Ω m².", "adhesion": "The work of separation is the least that was found for a cut at the join, with the foreign atoms free to take any place on either face, so a fast crack may need more. The leads' atoms only relax after each such move, though that can rebuild a face. None comes from or goes to the bulk on parting, so the faces keep any vacancies of the join. The potentials relaxed 703 partings, and r²SCAN their best 6. Those came from two independent searches, whose works differed by 0.03 J/m² (1.6%). They tried other places for the foreign atoms only in cuts that ran among them or within about a plane of the nearest, though then from any depth, and only relaxed the other cuts. Each half keeps the stack's plane lattice, and was shaken and relaxed by r²SCAN, with no other search for reconstructions. The energies are single points with 32 k-points and 0.15 eV of smearing, extrapolated to none, each with a search for lower electronic states, which tries other magnetic orders in r²SCAN only. PBEsol and RPBE use r²SCAN's structures, scaled evenly to their own mean volume of the two leads."}, "checks_and_errors": {"resistance": "This method missed its lab check. On sharp joins of 27 pairs of elemental metals, the main method differed from the resistances measured in cold, mostly sputtered multilayers by a factor of 1.8 on average, with 16 too high, and several off by over threefold. A magnet counted by a quarter of the sum of its two spins' resistances. Without the 4 pairs that mix most in those samples the mean factor was 1.6. Where two pairs' measurements differ by over 75%, it ordered them rightly 83% of the time. Through a layer of h-BN it was many orders of magnitude under the one measurement, whose transferred sheet may not have been in clean contact. We found no usable measurement for a conducting liner, a residue or a compound's join. As a second code, SIESTA with TBtrans repeated 88 of our smaller junctions in PBEsol, on the same structures and by the same formula. Of those, 53 had a liner or residue, and 81 were drawn at random. It gave no result on 2 more. It hadn't finished 2 more. Our DFT code's whole resistance differed from SIESTA's by a median 1.9%, and by at most 17%.", "adhesion": "Works of adhesion missed our lab check, on 12 similar pairs, nearly all with Cu. Clean cells at 0 K differed from the measurements, most of which were made hot, by 99% of their size on average (10 too high).", "our_tests_of_these_stacks": "In 12 stacks, longer leads with refined k-points moved the resistance by under 4%, but by 9% through graphene. In eight, denser k-points moved the work by under 1%. The structure is far less sure. Nearly tied forms have differed twofold in resistance. In ten such joins a repeat of 1.6 to 2 times the area, with nearly the same amount, changed the resistance by a median 11% and by up to 33%. It changed the work by a median 11% and by up to 43%, except that the weakest join's doubled. Those changes include any misses of the searches. In 12 drawn at random, a search of twice the effort from another seed ended over 0.01 J/m² lower twice and higher twice, by up to 0.09 J/m² (about 4% of a typical work). ", "limits": "A join with foreign atoms is in the lowest form that was found with the conductors' faces free to rearrange, and not as a process would leave it. Leads of one conductor are aligned or twinned, so their clean join has no ordinary grain boundary and little or no resistance, whereas two conductors' has its own. The repeat is too small for wide islands. Semilocal functionals can make an oxide or a halide conduct too well."}, "layers_in_r²SCAN": {"lower Mo": {"crystal": "bcc", "surface_cells": 8, "principal_strains_in_the_plane_percent": [0.3, 0.3], "strain_along_the_normal_percent": -0.3}, "O": {"atoms": {"O": 8}, "atoms_per_nm2": 14.2, "range_of_their_heights_A": 0.0}, "upper W": {"crystal": "bcc", "surface_cells": 8, "principal_strains_in_the_plane_percent": [-0.3, -0.3], "strain_along_the_normal_percent": 0.2, "least_angle_between_its_closest_rows_and_those_of_the_crystal_below_deg": 0}, "atoms_added_to_the_lower_and_the_upper_lead's_perfect_face": [0, 0]}, "resistance": {"by_method": {"r²SCAN": {"specific_resistance_fOhm_m2": 4.68, "conductance_per_fOhm_m2": 0.1743, "perfect_crystal's_ballistic_conductance_per_fOhm_m2": {"lower Mo": 1.15, "upper W": 0.807}, "percent_of_channels_reflected": {"lower Mo": 84.9, "upper W": 78.4}, "percent_that_must_reflect_for_want_of_a_channel_at_the_same_wavevector_of_this_cell": {"lower Mo": 30.0, "upper W": 1.0}, "change_in_the_resistance_on_every_other_k_point_percent": 1.4}, "PBEsol": {"specific_resistance_fOhm_m2": 4.05, "conductance_per_fOhm_m2": 0.1987, "perfect_crystal's_ballistic_conductance_per_fOhm_m2": {"lower Mo": 1.19, "upper W": 0.888}, "percent_of_channels_reflected": {"lower Mo": 83.3, "upper W": 77.6}, "percent_that_must_reflect_for_want_of_a_channel_at_the_same_wavevector_of_this_cell": {"lower Mo": 27.0, "upper W": 2.0}, "change_in_the_resistance_on_every_other_k_point_percent": 2.9}, "LAK": {"specific_resistance_fOhm_m2": 5.29, "conductance_per_fOhm_m2": 0.155, "perfect_crystal's_ballistic_conductance_per_fOhm_m2": {"lower Mo": 1.11, "upper W": 0.7}, "percent_of_channels_reflected": {"lower Mo": 86.1, "upper W": 77.9}, "percent_that_must_reflect_for_want_of_a_channel_at_the_same_wavevector_of_this_cell": {"lower Mo": 38.0, "upper W": 1.0}, "change_in_the_resistance_on_every_other_k_point_percent": 0.0}, "PBEsol+SOC": {"specific_resistance_fOhm_m2": 4.25, "conductance_per_fOhm_m2": 0.1874, "perfect_crystal's_ballistic_conductance_per_fOhm_m2": {"lower Mo": 1.17, "upper W": 0.752}, "percent_of_channels_reflected": {"lower Mo": 84.0, "upper W": 75.1}, "percent_that_must_reflect_for_want_of_a_channel_at_the_same_wavevector_of_this_cell": {"lower Mo": 36.0, "upper W": 0.0}, "change_in_the_resistance_on_every_other_k_point_percent": -1.1}}, "range_across_methods_as_percent_of_their_mean": 27.1, "what_it_adds_to_a_via_of_10_by_10_nm_in_r²SCAN_ohm": 46.8}, "adhesion": {"the weakest cut": {"work_of_separation_J_m2": {"r²SCAN": 1.79, "PBEsol": 1.78, "RPBE": 0.9}, "O_atoms_on_each_half": {"lower": 3, "upper": 5}, "outer_layers_of_each_relaxed_half_ending_at_its_face": {"lower": "8 Mo / 8 Mo / 3 O", "upper": "8 W / 8 W / 5 O"}, "work_functions_of_the_parted_faces_in_r²SCAN_eV": {"lower half": 4.77, "upper half": 5.39}}}, "other_low_forms": [{"r²SCAN_energy_over_the_given_form_J_m2": 0.107, "r²SCAN_specific_resistance_fOhm_m2": 5.95}], "with_copper_for_comparison": {"Cu(111) | about 15 O atoms per nm² | Cu(111)": {"specific_resistance_fOhm_m2": {"r²SCAN": 2.24, "PBEsol": 2.09, "LAK": 2.35}, "work_of_separation_J_m2": {"r²SCAN": 0.81, "PBEsol": 0.86}, "notes": ["On parting, 12 Cu of the leads moved by over 1 Å (up to 3.9), and the work includes whatever that rebuilding gains."]}}, "bonds_and_charges_in_r²SCAN": {"O": {"its_atoms": {"O": {"atoms": 8, "mean_bader_charge_e": -1.18}}, "their_neighbours": {"O-O": {"shortest_A": 2.74}, "O-Mo": {"shortest_A": 2.05, "within_2.53_A": {"for_each_atom": 3.0, "mean_A": 2.12}}, "O-W": {"shortest_A": 2.07, "within_2.53_A": {"for_each_atom": 1.0, "mean_A": 2.07}}}, "the_leads'_atoms_that_it_touches_beyond_that_range": {"Mo": {"atoms": 8, "mean_bader_charge_e": 0.78}, "W": {"atoms": 8, "mean_bader_charge_e": 0.36}}}, "the leads' deeper relaxed planes": {"lower Mo": {"Mo": {"atoms": 16, "mean_bader_charge_e": 0.03}}, "upper W": {"W": {"atoms": 16, "mean_bader_charge_e": 0.0}}}, "net_bader_charge_e_per_nm2": {"O": -16.7}}, "notes": ["From the bottom up, the repeat's layers of atoms around the O are 8 Mo / 8 Mo / 8 O / 8 W, with 2.2, 1.3 and 2.1 Å between their mean heights. One plane there is crossed by no bond of under 3.15 Å between the leads' atoms."], "structure": {"about": "The relaxed slab. Its first 16 atoms and its next 16 are perfect crystal, which the lower and the upper lead continue.", "cell_A": [[7.7401, 0.0, 0.0], [2.58, 7.2975, 0.0], [0.0, 0.0, 35.0]], "atoms_A": [["Mo", 5.16, 3.649, 8.722], ["Mo", 5.16, 6.385, 8.722], ["Mo", 2.58, 1.824, 8.722], ["Mo", 2.58, 4.561, 8.722], ["Mo", 0.0, 0.0, 8.722], ["Mo", 7.74, 2.737, 8.722], ["Mo", 7.74, 5.473, 8.722], ["Mo", 5.16, 0.912, 8.722], ["Mo", 6.45, 4.561, 6.5], ["Mo", 3.87, 0.0, 6.5], ["Mo", 3.87, 2.737, 6.5], ["Mo", 3.87, 5.473, 6.5], ["Mo", 1.29, 0.912, 6.5], ["Mo", 1.29, 3.649, 6.5], ["Mo", 9.03, 6.385, 6.5], ["Mo", 6.45, 1.824, 6.5], ["W", 3.584, 0.398, 25.497], ["W", 3.584, 3.135, 25.497], ["W", 3.584, 5.871, 25.497], ["W", 1.004, 1.31, 25.497], ["W", 8.745, 4.047, 25.497], ["W", 8.745, 6.783, 25.497], ["W", 6.165, 2.223, 25.497], ["W", 6.165, 4.959, 25.497], ["W", 4.874, 6.783, 27.743], ["W", 2.294, 2.223, 27.743], ["W", 2.294, 4.959, 27.743], ["W", 7.455, 0.398, 27.743], ["W", 7.455, 3.135, 27.743], ["W", 7.455, 5.871, 27.743], ["W", 4.874, 1.31, 27.743], ["W", 4.874, 4.047, 27.743], ["Mo", 1.37, 0.798, 15.392], ["Mo", 1.37, 3.535, 15.392], ["Mo", 9.11, 6.271, 15.392], ["Mo", 6.53, 1.71, 15.392], ["Mo", 6.53, 4.447, 15.392], ["Mo", 6.53, 7.183, 15.392], ["Mo", 3.95, 2.623, 15.392], ["Mo", 3.95, 5.359, 15.392], ["Mo", 2.597, 1.799, 13.175], ["Mo", 2.597, 4.536, 13.175], ["Mo", 2.597, 7.272, 13.175], ["Mo", 7.757, 2.711, 13.175], ["Mo", 7.757, 5.448, 13.175], ["Mo", 5.177, 0.887, 13.175], ["Mo", 5.177, 3.624, 13.175], ["Mo", 5.177, 6.36, 13.175], ["Mo", 3.871, 2.737, 10.941], ["Mo", 3.871, 5.474, 10.941], ["Mo", 1.291, 0.913, 10.941], ["Mo", 1.291, 3.649, 10.941], ["Mo", 9.031, 6.386, 10.941], ["Mo", 6.451, 1.825, 10.941], ["Mo", 6.451, 4.562, 10.941], ["Mo", 3.871, 0.001, 10.941], ["W", 7.458, 3.129, 18.781], ["W", 7.458, 5.866, 18.781], ["W", 4.878, 1.305, 18.781], ["W", 4.878, 4.042, 18.781], ["W", 4.878, 6.778, 18.781], ["W", 2.298, 2.217, 18.781], ["W", 2.298, 4.954, 18.781], ["W", 7.458, 0.393, 18.781], ["W", 6.167, 2.22, 21.012], ["W", 6.167, 4.956, 21.012], ["W", 3.587, 0.395, 21.012], ["W", 3.587, 3.132, 21.012], ["W", 3.587, 5.868, 21.012], ["W", 1.006, 1.307, 21.012], ["W", 8.747, 4.044, 21.012], ["W", 8.747, 6.781, 21.012], ["W", 4.875, 1.31, 23.249], ["W", 4.875, 4.046, 23.249], ["W", 4.875, 6.783, 23.249], ["W", 2.295, 2.222, 23.249], ["W", 2.295, 4.958, 23.249], ["W", 7.455, 0.397, 23.249], ["W", 7.455, 3.134, 23.249], ["W", 7.455, 5.87, 23.249], ["O", 4.854, 4.077, 16.709], ["O", 4.854, 6.813, 16.709], ["O", 7.435, 5.901, 16.709], ["O", 7.435, 3.165, 16.709], ["O", 2.274, 4.989, 16.709], ["O", 4.854, 1.34, 16.709], ["O", 7.435, 0.428, 16.709], ["O", 2.274, 2.252, 16.709]]}, "run_times": ["r²SCAN relaxation of a bulk crystal, in our DFT code, 2 runs (1 atoms): 4 to 5 s each on 8 vCPUs (AMD EPYC).", "r²SCAN relaxation of the bulk crystals on their common plane lattice, in our DFT code (1 atoms): 26 s on 16 vCPUs (AMD EPYC).", "search for the stack's forms with the learned potentials PET-MAD-XS and PET-MAD, 4 runs (88 atoms): 1,087 to 1,840 s each on 16 vCPUs (AMD EPYC, Intel Xeon).", "r²SCAN relaxation of the stack, in our DFT code, 11 runs (87 to 88 atoms): 24 to 39 s each on one H200.", "r²SCAN single point of a strained bulk crystal, in our DFT code, 2 runs (1 atoms): 30 to 31 s each on 16 vCPUs (AMD EPYC).", "r²SCAN single point, in our DFT code, 4 runs (43 to 88 atoms): 25 to 58 s each on one H200.", "search for the weakest cut with the learned potentials PET-MAD-XS and PET-MAD, 2 runs (88 atoms): 201 to 243 s each on 16 vCPUs (AMD EPYC, Intel Xeon).", "r²SCAN relaxation of one of the parted halves, in our DFT code, 12 runs (43 to 45 atoms): 8 to 14 s each on one H200.", "PBEsol relaxation of a bulk crystal, in our DFT code (1 atoms): 7 s on 8 vCPUs (AMD EPYC).", "PBEsol relaxation of a bulk crystal, in our DFT code (1 atoms): 5 s on 16 vCPUs (AMD EPYC).", "PBEsol single point, in our DFT code, 3 runs (43 to 88 atoms): 13 to 25 s each on one H200.", "RPBE relaxation of a bulk crystal, in our DFT code (1 atoms): 6 s on 8 vCPUs (AMD EPYC).", "RPBE relaxation of a bulk crystal, in our DFT code (1 atoms): 6 s on 16 vCPUs (AMD EPYC).", "RPBE single point, in our DFT code, 3 runs (43 to 88 atoms): 15 to 29 s each on one H200.", "r²SCAN transmission in our DFT code, 2 runs (168 atoms): 141 to 149 s each on one H200.", "PBEsol transmission in our DFT code (168 atoms): 134 s on one H200.", "LAK transmission in our DFT code (168 atoms): 150 s on one H200.", "PBEsol+SOC transmission in our DFT code (168 atoms): 739 s on one H200."]}